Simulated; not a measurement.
{"formula": "InAs", "space_group": "F-43m", "property": "point defect", "of": {"defect": "F on As's site"}, "method": {"name": "HSE06 supercell at one k-point, with the atoms relaxed from where r²SCAN+rVV10 left them after a search in PBEsol, and corrected for its size, with r²SCAN+rVV10's changes of energy in a larger supercell of 128 atoms", "program": "VASP 6.6.1, with our DFT code for the band gap and the permittivities, and pydefect 0.10.1 for the correction", "known_error": "This sort of defect wasn't checked systematically, but donors' levels deeper than 0.1 eV were 0.3 eV from measured ones on average, and anion vacancies' 0.5 eV; those tests had no larger supercell and no relaxation in the hybrid. This method failed a later check on impurities in Ge, which was that check's only host with a gap under 1 eV. It missed 9 of 19 measured levels, and we allowed at most a fifth. With each missed one put at a band edge, it was off by 31% of the gap on average, and a guess of mid-gap by 24%. That leaves out 11 more, which it hadn't settled or hadn't been run for."}, "notes": ["Only the nearest neighbours are listed, so longer bonds may be left out."], "caution": "Some of these results are doubtful; see the notes after them.", "values": {"host_band_gap_eV": 0.43}, "structure": {"cell": {"a": 6.082}, "sites": [["In", "4a", 0, 0, 0], ["As", "4c", 0.25, 0.25, 0.25]], "relaxed_in": "r²SCAN+rVV10", "starting_structure": "a measured one from the Crystallography Open Database"}, "ground_state": {"method": "r²SCAN+rVV10", "program": "our DFT code", "energy_above_hull_meV_per_atom": 0, "magnetic_order": "none"}, "notes_on_the_results": {"notes": ["Charges from +2 to 0 were calculated, in a supercell of 54 atoms whose images lie 12.9 Å apart. There, at one mean-value k-point, away from Γ, VASP relaxed ten defect structures with PBEsol, and then, with r²SCAN+rVV10, the best at each charge that the defect held. A relaxation stops, often at its first step in the second functional, once it is predicted to gain under 4 meV more in the first or 8 meV in the second, and that gain is counted. One that runs out of steps may have up to 50 meV left. The size correction (after Kumagai and Oba) uses a static permittivity of 14.9, from our DFT code's perturbation theory with r²SCAN. That functional gives this crystal a direct gap of only 0.15 eV, so the permittivity is a rough one, from a coarse k-mesh that avoids the points of high symmetry.", "VASP then relaxed the perfect cell and three of the defect's structures in HSE06, on the same lattice but without dispersion forces. The perfect cell's atoms hardly moved. The valence-band top is the perfect cell's highest level, moved by r²SCAN's step from its k-point to the true top, and the gap of 0.4 eV is HSE06's by our DFT code.", "With r²SCAN+rVV10, VASP also relaxed the states that are stable or nearly so in a larger supercell, of 128 atoms whose images lie 17.2 Å apart, and corrected them likewise. That changed their energies by −0.02 eV at +2, +0.05 eV at +1 and −0.01 eV at 0. HSE06 wasn't run in that cell, and its energies at those charges are given the same changes.", "As the Fermi level rises through the gap, the defect's charge seems to go from +2 to +1, then 0. (+2/+1) isn't settled: at a charge of +1, not every starting structure settled in the search for a distortion that traps its electron. (+1/0) isn't settled: at a charge of +1, not every starting structure settled in the search for a distortion that traps its electron. It isn't known whether the defect can turn negative.", "Counting from the valence-band top, the study from r²SCAN+rVV10's energies, in the same gap, has (+2/0) unsettled at 0.30 eV.", "At a charge of +2, it has 2 In at 2.26 Å, where As had 4 In at 2.63 Å (of which 2 In are now 3.55 to 3.77 Å away), and lies 0.8 Å off the site.", "At a charge of 0 it can rearrange, but the best such structure that was found misses being stable by 0.27 eV where it comes nearest: it has 2 In at 2.24 Å, where As had 4 In at 2.63 Å (of which 2 In are now 3.08 to 3.12 Å away), and lies 1.1 Å off the site.", "The defect's own relaxation in HSE06 gained 0.02 eV at +2, 0.04 eV at +1 and 0.01 eV at 0.", "These further numbers aren't settled. By HSE06's own states, at +2, +1 and 0, the metastable (+1/0) lies 0.13 eV below the conduction-band bottom, and (+2/+1) lies 0.39 eV inside the conduction band.", "This defect has settled charges or levels only in r²SCAN+rVV10, so no other functional confirms them.", "The remaining notes are on the crystal's structure and ground state.", "In r²SCAN+rVV10, a gap as narrow as this crystal's is often half the real one, or less."]}, "run_times": {"this_property": ["Our DFT code, r²SCAN single point, 2 runs (2 atoms): 2 s (6×6×6 k-mesh) and 6 s (9×9×9 k-mesh) on 4 vCPUs (AMD EPYC 9R45).", "Our DFT code, r²SCAN single point with band energies, 4 runs (2 atoms, 7×7×7 k-mesh): from 3 s (bands at 2 k-points) to 5 s (bands at 4 k-points) on 4 vCPUs, summing to 16 s.", "Our DFT code, HSE06 single point with band energies, 2 runs (2 atoms, 7×7×7 k-mesh): 5 s (bands at 1 k-point) and 17 s (bands at 2 k-points) on 16 vCPUs (AMD EPYC).", "Our DFT code, r²SCAN DFPT permittivity and Born charges with their ground state (2 atoms, 5×5×5 k-mesh): 16 s on 4 vCPUs (Intel Xeon Platinum 8488C).", "Our DFT code, r²SCAN DFPT Γ-point phonons with their ground state (2 atoms, 5×5×5 k-mesh): 31 s on 4 vCPUs (Intel Xeon Platinum 8259CL).", "pydefect, finite-size charge corrections, 12 runs: 1 to 3 s each on 4 vCPUs, summing to 25 s.", "Its runs, timed or not, include those on the perfect crystal, and the semilocal search for the defect's structures."]}}